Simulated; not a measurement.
{"formula": "Sc3Rh2Ga3Ge", "space_group": "P-62m", "property": "optical response and colour of a metal", "method": {"name": "r²SCAN", "program": "dft", "known_error": "In our tests on 21 metals, its reflectance near 633 nm missed the measured one by 4 percentage points in the median, but by 19 to 28 in copper, TiN and AuAl₂, and in an earlier test by 38 in VN."}, "notes": ["The spectrum is that of independent particles, without local fields or spin–orbit coupling. The free electrons' damping isn't calculated, but taken as 0.1 eV. The transitions between bands are smeared by 0.1 eV, and their lifetimes, which would smooth peaks and dips, are left out.", "A reflectance is a flat surface's at normal incidence, and the colour is that of its mirror reflection in daylight. They and ε are means over polarisations. The film is free-standing and has that mean ε, and the sunlight is AM1.5G. The sphere is far smaller than the wavelength, and a value for a range is a mean over photon energy. The dip is the lowest clear local minimum from 390 to 750 nm, and its place is only rough.", "The lowest plasmon is taken as the first energy at which ε₁ rises through zero with an ε₂ under 2, or under 5 if that zero is sharp. The strongest peak of energy loss can lie far higher. Over 8 eV ε₁ often grazes zero, so the plasmon can be many eV wide, and another zero could have counted. Its energy hasn't been tested against measurement."], "structure": {"cell": {"a": 7.097, "c": 3.551}, "sites": [["Sc", "3f", 0.394, 0, 0], ["Rh", "2d", "1/3", "2/3", 0.5], ["Ga", "3g", 0.7228, 0, 0.5], ["Ge", "1a", 0, 0, 0]], "relaxed_in": "r²SCAN", "starting_structure": "a calculated one from the Open Quantum Materials Database"}, "values": {"unscreened_plasma_energy_of_free_electrons_eV": 3.55, "least_unscreened_plasma_energy_over_polarisations_eV": 3.37, "polarisation_of_plasmon_and_onset": "along c", "lowest_plasmon_eV": 14.84, "interband_onset_eV": null, "reflectance_percent": {"450 nm": 49, "550 nm": 53, "633 nm": 55, "650 nm": 55}, "permittivity_at_633_nm": {"ε1": 2.5, "ε2": 23}, "dip_in_reflectance": {"wavelength_nm": 400, "reflectance_percent": 49}, "interband_ε2": {"0.5 eV": 33, "0.75 eV": 29, "1 eV": 35, "1.25 eV": 35, "1.5 eV": 28, "2 eV": 23, "3 eV": 16, "5 eV": 8.2}, "colour_CIELAB": {"L*": 78, "a*": 0, "b*": 4, "C*": 4}, "sunlight_absorbed_by_an_opaque_piece_percent": 43, "daylight_through_a_10_nm_film_percent": 21, "width_of_hyperbolic_range_eV": 0.0, "absorption_of_a_small_sphere_in_water_um2_per_um3": {"400 to 700 nm": 13, "700 to 1350 nm": 4.4}, "mean_interband_ε2_from_800_to_2500_nm": 32}, "ground_state": {"method": "r²SCAN", "program": "dft", "energy_above_hull_meV_per_atom": 131, "magnetic_order": "none"}, "notes_on_the_results": {"notes": ["The free electrons' plasma energy is 3.55 eV (3.4 across c and 3.9 along c). The plasmon is given for light polarised along c, where the crystal conducts best. That polarisation's ε₁ first rises through zero at 0.63 eV, but with an ε₂ of 28 that is too damped to count as a plasmon. The lowest zero that is sharp, or has little loss, is the plasmon at 14.84 eV.", "Up to 8 eV, the mean ε₂ of the transitions between bands has a local peak of 37 at 1.1 eV. For light polarised along c, the ε₂ of the transitions between bands is already over 1 at 0.3 eV, the lowest energy that is looked at, so no onset is given. A clear window, in which it stays under 1 just above the plasmon, is looked for only where the plasmon lies under 5 eV.", "At 633 nm, by axis, ε is 5.1 + 25i across c and −2.6 + 19i along c.", "The absorption of a small sphere of it in water has no strong, clear peak between 0.5 and 5 eV, but rises to 64 μm² per μm³ by 5 eV. The sphere's plasmon needs ε₁ near −3.5 and a small ε₂.", "From 1.31 eV to 2.14 eV, ε₁ is negative for one polarisation and positive for another, and that is the widest of several such stretches. But to count as hyperbolic it has to be larger in size than ε₂ in both, and no such range is 0.05 eV wide. Within that stretch it comes nearest at 1.52 eV, where ε is 6.0 + 27i across c and −7.5 + 31i along c."]}, "run_times": {"this_property": ["r²SCAN single point with independent-particle optics (9 atoms, 432 k-points, 134 bands, k·p interpolation between the k-points): 2.5 min on 4 vCPUs (Intel Xeon)."]}}